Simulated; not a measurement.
{"formula": "Sr4Zr3O10", "space_group": "I4/mmm", "property": "Seebeck coefficient against doping and temperature", "of": {"carriers": "electrons"}, "method": {"name": "Boltzmann equation at a constant relaxation time, on HSE06's bands with spin–orbit coupling, as our own script fitted them to its levels and r²SCAN's", "program": "The DFT code and BoltzTraP2 26.3.1", "known_error": "In our only tests with gaps over 1 eV in r²SCAN, on three oxides and TiCoSb, whose gaps reach 2.2 eV, it fell short of all 14 measured coefficients, typically by a third. Our checks add no k-points between the lines that a note describes, so a value can occasionally be off by several times what they show, above all where many bands cross near an edge, as in a supercell."}, "notes": ["Each mass is that of one parabolic band with as many electrons and the same conductivity or Seebeck coefficient.", "While one sign of carrier conducts, the coefficient depends on how the relaxation time changes with energy, and not on its length. The second set of values has scattering in proportion to the density of states, which in doped crystals missed measurements by more, nearly always falling short, and sometimes had the wrong sign.", "Doping only moves the Fermi level in the static crystal's bands, which is crude at 10²¹ per cm³. Phonon drag and polarons are left out, and whether the crystal can be so doped or so heated isn't calculated.", "The remaining notes are on the crystal's structure and ground state.", "The gap in r²SCAN is typically 20 to 30% too narrow, by our tests."], "caution": "Some of these results are doubtful; see the notes after them.", "values": {"net_doping_per_cm3": [1e+18, 1e+19, 1e+20, 1e+21], "seebeck_coefficient_microvolt_per_K": {"300 K": [-467, -271, -104, -33], "600 K": [-551, -354, -166, -62], "900 K": [-603, -406, -214, -90]}, "seebeck_coefficient_with_scattering_by_density_of_states_microvolt_per_K": {"300 K": [-434, -238, -69, 13], "600 K": [-510, -313, -130, 10], "900 K": [-555, -357, -166, -9]}, "seebeck_coefficient_by_axis_microvolt_per_K": {"a": {"300 K": [-467, -271, -104, -30], "600 K": [-551, -354, -166, -58], "900 K": [-602, -405, -213, -87]}, "c": {"300 K": [null, null, null, null], "600 K": [null, null, null, -161], "900 K": [null, null, null, -173]}}, "conductivity_over_relaxation_time_1e18_per_ohm_m_s": {"300 K": [0.053, 0.53, 5.2, 38], "600 K": [0.051, 0.51, 5.0, 37], "900 K": [0.049, 0.48, 4.7, 37]}, "conductivity_over_relaxation_time_by_axis_1e18_per_ohm_m_s": {"a": {"300 K": [0.079, 0.79, 7.8, 55], "600 K": [0.077, 0.76, 7.5, 54], "900 K": [0.072, 0.72, 7.0, 53]}, "c": {"300 K": [null, null, null, null], "600 K": [null, null, null, 4.0], "900 K": [null, null, null, 4.0]}}, "fermi_level_above_the_conduction_band_bottom_eV": {"300 K": [-0.08, -0.01, 0.09, 0.41], "600 K": [-0.21, -0.09, 0.06, 0.39], "900 K": [-0.36, -0.18, 0.02, 0.37]}, "conductivity_mass_in_electron_masses": {"300 K": [0.53, 0.53, 0.54, 0.74], "600 K": [0.55, 0.55, 0.56, 0.75], "900 K": [0.58, 0.58, 0.6, 0.77]}, "seebeck_mass_in_electron_masses": {"300 K": [0.81, 0.81, 0.81, 1.1], "600 K": [0.78, 0.78, 0.77, 1.1], "900 K": [0.78, 0.78, 0.78, 1.1]}, "highest_power_factor_over_relaxation_time_1e10_W_per_m_K2_s": {"300 K": 5.7, "600 K": 14, "900 K": 30}, "doping_at_that_power_factor_per_cm3": {"300 K": 8e+19, "600 K": 1e+21, "900 K": 1e+21}, "seebeck_coefficient_at_that_power_factor_microvolt_per_K": {"300 K": -119, "600 K": -62, "900 K": -90}, "with_a_coefficient_of_at_least_100_microvolt_per_K": {"highest_power_factor_over_relaxation_time_1e10_W_per_m_K2_s": {"600 K": 14, "900 K": 26}, "doping_at_that_power_factor_per_cm3": {"600 K": 1e+20, "900 K": 7e+20}, "seebeck_coefficient_at_that_power_factor_microvolt_per_K": {"600 K": -152, "900 K": -101}}, "gap_of_these_bands_eV": 4.78}, "structure": {"cell": {"a": 4.142, "c": 29.234}, "sites": [["Sr", "4e", 0, 0, 0.2958], ["Sr", "4e", 0, 0, 0.4302], ["Zr", "2a", 0, 0, 0], ["Zr", "4e", 0, 0, 0.1428], ["O", "4c", 0, 0.5, 0], ["O", "4e", 0, 0, 0.071], ["O", "4e", 0, 0, 0.2138], ["O", "8g", 0, 0.5, 0.1413]], "relaxed_in": "r²SCAN", "starting_structure": "a calculated one from the Alexandria database"}, "ground_state": {"method": "r²SCAN", "program": "dft", "energy_above_hull_meV_per_atom": 40, "magnetic_order": "none"}, "notes_on_the_results": {"notes": ["The bands are r²SCAN's, corrected by a fit to HSE06's own levels at 36 k-points. Near the edges the fit misses a point that is left out of it by about 7 meV, on average.", "The bands have a gap of 4.78 eV, against a gap of 3.82 eV in r²SCAN with spin–orbit coupling.", "The sums count the calculated bands' states within 1.2 eV of the band edges, with BoltzTraP2's limit on the Fermi function's argument (fd._FD_XMAX) set to 60. For the second set, our script finds the mean squared velocity at each energy in bins of 0.005 meV, on up to eight randomly shifted k-meshes.", "BoltzTraP2 interpolated the bands from 158 k-points that symmetry leaves distinct, and misses further points near the edges by about 2 meV. The crystal's lattice planes lie up to 14.6 Å apart, so each k-point near a band edge was put on a line of 12 across the zone, at right angles to those planes. As a check, the sums were repeated with lines of half as many, and with a Fourier series that is smoother from one line to the next, each time with other random shifts. That changes the given tables of Seebeck coefficients and conductivities by 5% or less, with a coefficient's size taken as at least 86 μV/K and at most 500. Any that it changes by over 5%, or doesn't give, is null, as is an axis's coefficient wherever its conductivity is. So is any mass or power factor that rests on one, or itself changes by over 10%, or whose best doping isn't settled. The values along an axis are null wherever it conducts under 2% as well as the best, since the fit's errors of a few meV can exceed the bands' own dispersion along it.", "The values without an axis are for grains of all orientations side by side. It can conduct under 5% as well along c as it does at best, so the coefficient there is of little use.", "The highest power factor is sought among the dopings of 10¹⁷ to 10²¹ per cm³ that give the coefficient the carriers' own sign, and leave the Fermi level within 0.5 eV of the gap. At 600 and 900 K it is still rising at one of those limits. At 600 and 900 K its coefficient is under 100 μV/K in size, so the carriers' own conduction of heat would leave a poor thermoelectric.", "The remaining notes are on the crystal's structure and ground state.", "Another structure of this formula, one from the Materials Project in space group Pbca, lies 35 meV per atom below the crystal."]}, "run_times": {"this_property": ["r²SCAN+SOC single point with band energies, 4 runs (17 atoms, 49 k-points): from 10 s (bands at 30 k-points) to 21 s (bands at 53 k-points) on 16 vCPUs, summing to 60 s.", "Gaussian-process model of a hybrid's correction to the bands, 3 runs: 1 to 2 s each on 4 vCPUs (AMD EPYC), summing to 4 s.", "HSE06+SOC single point with band energies, 3 runs (17 atoms, 25 k-points, light settings): from 1.8 min (bands at 9 k-points) to 3.2 min (bands at 12 k-points) on 16 vCPUs (Intel Xeon), summing to 7.3 min.", "r²SCAN+SOC single point with band energies, 2 runs (17 atoms, 49 k-points): 49 s (bands at 57 k-points) and 53 s (bands at 56 k-points) on 16 vCPUs (Intel Xeon).", "BoltzTraP2, band interpolation and Boltzmann transport, 3 runs (17 atoms, 21 bands): from 24 s (158 irreducible k-points) to 30 s (93 irreducible k-points) on 4 vCPUs (AMD EPYC), summing to 82 s.", "Together these used 2.8 vCPU-hours."]}}